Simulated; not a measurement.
{"material": "amorphous Sb₂₉Se₇₁", "family": "infrared chalcogenide glasses", "design": {"base": "Se", "second": "Sb", "second_percent": 29, "third": null, "third_percent": 0, "fourth": null, "fourth_percent": 0}, "nominal_atomic_percent": {"Sb": 29.0, "Se": 71.0}, "method": "One cell of this glass. A learned potential (a NEP) made a melt of about 100 atoms at 1400 K. The DFT code then cooled it on r²SCAN+rVV10's own forces, from 1200 to 300 K at 14 K/ps under 0.3 GPa, at Γ, with large-core PAW datasets, a cutoff of 300 eV, a smearing of 0.15 eV, steps of 10 fs and a loose convergence of the electrons. It then relaxed the atoms and the volume at 0 K, with its usual datasets. One cell's values scatter about the glass's. The load was chosen to bring six trial glasses near their measured densities when a learned potential cooled them. So fast a quench leaves more disorder than a real glass has, and the composition may really crystallise or unmix. The DFT code calculated the cells in r²SCAN+rVV10 at Γ, without spin. A cell counts as relaxed if no force is over 0.15 eV/Å. A learned potential proposes how the ions follow a strain or a field, and directions in which it slides are pinned. That can leave one cell's modulus a fifth too high. The moduli are Voigt's averages, an upper bound. Neighbours are counted within 0.4 Å of the sum of their covalent radii but not across four-membered rings, and their means are over the atoms. The mean bond length averages each kind of bond's median. The formation energy is from the elements' crystals, in the same build and at the same cutoff but on their own k-meshes, with no correction. The electrons' responses are plain r²SCAN's. ε∞ and the Born charges are by perturbation theory, on a shifted 2×2×2 mesh. The spectrum is the DFT code's, of independent electrons on a 2×2×2 mesh, with the empty bands raised by HSE06's shift. Tauc's line is fitted where α is 100,000 to 400,000 per cm. The index is at 1550 nm, from that spectrum alone. The index leaves out the defects' absorption, below the Tauc gap or under 0.25 eV in r²SCAN. From that cut up to the foot of the range of Tauc's fit, or to 0.2 eV above the cut if that is higher, ε₂ is capped by a curve of Tauc's form, (1 − cut/E)², which is scaled to meet the spectrum there, so that ε₂ falls to zero with no step. That shape is a choice. The cut, and the share of ε₂ that the cap keeps, are the whole glass's. A nearly gapless cell's index can be a fifth from the others'. In plain r²SCAN this cell's gap is 1.24 eV at Γ, but 1.18 eV on the spectrum's mesh, so a gap at Γ overstates its band gap.", "check_against_measurements": "None of these values has been checked against measurements.", "atoms_in_the_cell": {"Sb": 28, "Se": 69}, "density_g_per_cm3": 4.946, "youngs_modulus_gpa": null, "mean_coordination": 2.289, "mean_bond_length_angstrom": 2.567, "formation_energy_ev_per_atom": -0.108, "static_dielectric_constant": 21.503, "refractive_index": 3.095, "tauc_gap_ev": 1.441, "bulk_modulus_gpa": null, "shear_modulus_gpa": null, "electronic_dielectric_constant": 9.744, "hse06_gap_between_levels_at_gamma_ev": 1.643, "failures": [], "structure_relaxed_by_dft": {"cubic_cell_side_angstrom": 14.381, "positions_angstrom": {"Sb": [[9.006, 7.17, 3.866], [11.897, 7.034, 10.053], [8.791, 0.995, 3.125], [0.987, 10.148, 6.115], [8.455, 13.427, 7.393], [4.915, 11.706, 13.177], [8.879, 1.61, 11.489], [7.974, 10.363, 9.718], [11.4, 9.673, 0.723], [6.147, 2.593, 6.172], [4.833, 2.372, 13.478], [11.044, 4.253, 5.844], [1.13, 9.266, 9.953], [8.42, 6.654, 11.852], [13.053, 3.075, 10.121], [1.303, 3.539, 7.125], [13.431, 12.836, 1.517], [11.653, 10.589, 8.771], [1.587, 13.774, 11.1], [4.064, 8.074, 6.324], [5.761, 5.036, 9.347], [6.204, 10.411, 4.322], [13.278, 0.933, 4.762], [3.928, 8.782, 0.94], [2.786, 6.223, 12.51], [5.291, 0.275, 9.916], [3.338, 1.897, 3.41], [10.879, 3.828, 14.176]], "Se": [[6.433, 5.939, 1.159], [1.119, 6.698, 5.693], [6.66, 3.672, 1.907], [14.253, 4.421, 13.702], [9.917, 1.138, 5.379], [8.928, 9.89, 1.587], [0.271, 1.318, 8.079], [4.863, 11.111, 1.412], [5.058, 12.514, 5.293], [13.844, 7.892, 11.522], [10.23, 8.471, 11.531], [10.728, 2.896, 2.409], [0.13, 12.396, 7.133], [3.568, 1.929, 11.267], [2.524, 6.804, 9.803], [6.942, 14.328, 11.965], [1.156, 3.099, 0.882], [2.404, 5.925, 3.806], [3.674, 0.288, 0.232], [12.243, 11.971, 6.617], [7.966, 6.476, 9.265], [8.666, 4.88, 4.984], [5.138, 4.914, 6.819], [11.883, 7.177, 1.516], [6.557, 8.704, 6.343], [12.694, 1.609, 2.296], [9.174, 11.346, 5.839], [3.112, 10.202, 7.608], [3.754, 9.533, 4.096], [4.927, 0.201, 2.226], [3.446, 12.144, 10.597], [13.608, 4.799, 8.268], [2.164, 0.006, 8.656], [9.918, 3.8, 8.133], [9.614, 6.478, 1.368], [13.38, 6.899, 4.425], [12.698, 10.644, 2.74], [13.888, 12.107, 10.139], [1.176, 6.633, 1.929], [11.157, 1.883, 8.693], [9.228, 12.119, 0.884], [6.475, 7.131, 3.198], [7.403, 10.588, 12.513], [12.104, 1.705, 13.156], [6.562, 8.34, 12.618], [5.113, 3.873, 3.666], [12.796, 11.762, 12.243], [3.228, 4.091, 0.477], [14.344, 10.432, 13.399], [1.389, 8.963, 1.624], [6.45, 12.081, 8.503], [9.859, 12.162, 9.949], [8.47, 3.168, 13.616], [3.739, 1.452, 5.957], [11.36, 4.802, 11.288], [6.937, 1.954, 8.71], [9.592, 9.573, 7.329], [5.203, 5.452, 12.401], [6.907, 13.975, 5.258], [10.137, 13.208, 2.821], [1.207, 4.201, 11.811], [0.285, 3.157, 4.774], [0.589, 13.761, 3.401], [10.446, 0.066, 12.858], [11.691, 6.852, 6.026], [3.459, 9.618, 12.838], [1.234, 12.0, 0.275], [4.738, 7.5, 9.347], [14.082, 8.66, 7.876]]}}, "notes_on_the_results": {"why_null": "Values of youngs_modulus_gpa, bulk_modulus_gpa and shear_modulus_gpa that aren't known to be sound are left out."}, "run_times": ["melt and quench on a learned NEP in LAMMPS, and an anneal on PET-MAD-S 1.6, of which only 4 hot melts are used here, 6 runs (97 to 103 atoms): 684 to 1,301 s each on 4 vCPUs (AMD EPYC, Intel Xeon).", "r²SCAN+rVV10 dynamics in the DFT code, for one of a quench's four stages, 16 runs (97 to 103 atoms): 2,446 to 9,288 s each on 16 vCPUs (AMD EPYC, Intel Xeon).", "r²SCAN+rVV10 relaxation, 4 runs (97 to 103 atoms): 114 to 489 s each on 8 vCPUs (Intel Xeon).", "r²SCAN+rVV10 elastic constants in the DFT code, with the ions' moves proposed by the learned potential PET-MAD-S 1.6, 4 runs (97 to 103 atoms): 211 to 526 s each on 16 vCPUs (AMD EPYC, Intel Xeon).", "r²SCAN optical spectrum and HSE06 levels in the DFT code, 4 runs (97 to 103 atoms): 168 to 490 s each on 16 vCPUs (Intel Xeon).", "r²SCAN response to a field in the DFT code, 4 runs (97 to 103 atoms): 324 to 826 s each on 16 vCPUs (AMD EPYC, Intel Xeon).", "r²SCAN+rVV10 force constants in the DFT code, along moves proposed by the learned potential PET-MAD-S 1.6, 4 runs (97 to 103 atoms): 162 to 596 s each on 16 vCPUs (AMD EPYC, Intel Xeon)."]}